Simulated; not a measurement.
{"formula": "Co(BF4)F", "space_group": "C2/c", "property": "magnetic ordering temperature, exchange couplings and magnons", "method": {"name": "r²SCAN+U (U = 2.3 eV on Co) fit to collinear orders' energies, with a classical Monte Carlo", "program": "The DFT code and UppASD 6.0.2", "known_error": "On oxides and fluorides with a U it was mostly too low, and came within a quarter of the measured ordering temperature for 7 of 9 in our first test but only 1 of 11 in a second, where it gave 0.1 to 2 times the measured one, and it was far too high for a ferromagnetic iodide."}, "notes": ["The couplings are from the energies of collinear orders, with the relaxed crystal held. 16 runs were made, in cells of up to 28 atoms. The k-meshes have 30 to 63 points.", "The magnons are from linear spin-wave theory without anisotropy.", "The Curie–Weiss temperature is much rougher than an ordering temperature, and can have the wrong sign where couplings compete.", "A coupling's neighbours are the number of such pairs that an atom of its first site has, on average.", "With the same couplings, quantum spins S would have mean-field and Curie–Weiss temperatures (S + 1)/S times as large as these classical ones.", "With a U the couplings and magnons may still be too strong. Classical spins order too low, which can hide that in the temperature.", "The remaining notes are on the crystal's structure and ground state.", "In our tests on five chlorides and bromides, the gap in r²SCAN with a U was up to 1.5 eV too narrow. We have tested no fluoride, whose gap may be several eV too narrow.", "r²SCAN+U can choose the wrong magnetic order, or give one to a crystal that really has none."], "structure": {"cell": {"a": 6.788, "b": 8.25, "c": 7.151, "beta": 116.93}, "sites": [["Co", "4a", 0, 0, 0], ["B", "4e", 0, 0.3279, 0.25], ["F", "4e", 0, 0.9159, 0.25], ["F", "8f", 0.0903, 0.2302, 0.1478], ["F", "8f", 0.1658, 0.4259, 0.3982]], "relaxed_in": "r²SCAN+U (U = 2.3 eV on Co)", "starting_structure": "a guess, made by putting other elements into another crystal's structure, and relaxing or resizing it with learned potentials"}, "values": {"neel_temperature_K": 6.2, "mean_field_temperature_K": 21, "curie_weiss_temperature_K": -21, "model_keeps_the_order": true, "magnon_bandwidth_meV": 3.8, "fastest_magnon_speed_km_per_s": 2.0, "slowest_magnon_speed_km_per_s": 0.43, "mean_spins_with_what_they_induce_μB": {"Co": 3.0}, "chief_couplings": [{"pair": "Co–Co", "distance_Å": 3.58, "neighbours": 2, "spins": "opposed", "J_meV": -2.61}, {"pair": "Co–Co", "distance_Å": 5.34, "neighbours": 2, "spins": "opposed", "J_meV": -0.08}, {"pair": "Co–Co", "distance_Å": 5.34, "neighbours": 2, "spins": "opposed", "J_meV": 0.0}, {"pair": "Co–Co", "distance_Å": 5.51, "neighbours": 4, "spins": "parallel", "J_meV": 0.01}, {"pair": "Co–Co", "distance_Å": 6.07, "neighbours": 2, "spins": "opposed", "J_meV": -0.02}, {"pair": "Co–Co", "distance_Å": 7.15, "neighbours": 2, "spins": "parallel", "J_meV": 0.03}]}, "ground_state": {"method": "r²SCAN+U", "program": "dft", "energy_above_hull_meV_per_atom": 0, "magnetic_order": "antiferromagnetic"}, "notes_on_the_results": {"notes": ["They are fitted to E = −Σ J e·e over pairs of unit vectors, so a positive J favours parallel spins. There are 7 couplings, out to 7.2 Å, which take in those of longer bonds. Of the couplings, 1 is too small to tell from none, and taken as none. The fit misses the energies by 0.00 meV per spin, where those energies span 5.4 meV per spin.", "All of one atom's couplings add up to: Co +5.53 meV. In such a sum each counts as positive where it favours this order. In the model, parallel spins lie 5.4 meV per spin above this order, with the structure held.", "In the model this order is stable against every small turn, so no spiral, canting or other order lies lower."]}, "run_times": {"this_property": ["r²SCAN+U single point, 15 runs (spin-polarised): from 11 s (28 atoms, 32 k-points) to 37 s (28 atoms, 36 k-points) on 16 vCPUs (AMD EPYC), summing to 5.2 min.", "r²SCAN+U single point (14 atoms, 63 k-points, spin-polarised): 35 s on 4 vCPUs (AMD EPYC).", "UppASD, classical Heisenberg Monte Carlo temperature scan with the model's ground state and spin waves (4 spins and 28 couplings per cell, supercells of some thousands of spins): 34 s on 16 vCPUs (AMD EPYC).", "Together these used 94 vCPU-minutes."]}}